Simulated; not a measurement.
{"property": "hyperfine couplings of a paramagnetic defect, as ESR and ENDOR would see them", "host": "α-Al₂O₃", "formula": "Al2O3", "defect": "Zn on a site of Al next to an interstitial H", "symbol": "Zn_Al–H_i", "charge": 2, "spin_S": "1", "method": "Every coupling is calculated by DFT, and not measured, in the plane-wave PAW program VASP 6.6.1 (a patched build), with the tensors as in Szász, Hornos, Marsman and Gali (Phys. Rev. B 88, 075202). Each is under its method's name: the screened hybrid HSE06; DD-PBE0, an unscreened hybrid with a share of 1/ε∞ = 0.322 of exact exchange (with ε∞ from r²SCAN in our DFT code); the meta-GGA r²SCAN; or the GGA PBEsol. With less exact exchange a trapped carrier tends to spread further. The cell has 190 sites, on r²SCAN's lattice from our DFT code, with the Γ point alone, a cutoff of 400 eV and the PAW files Al_GW, H, O and Zn_GW. The starting structure and the spin came from an earlier search over sites, shapes and spins, in r²SCAN and HSE06 in our DFT code. HSE06 relaxed it at that spin, aiming at forces under 0.05 eV/Å. Each method was then made self-consistent at that one structure and spin, from HSE06's orbitals. The contact term includes VASP's perturbative term for the core's polarisation at O, which VASP finds with a GGA's potential in every method. It leaves out the frozen core's polarisation at Al and Zn. No zero-field splitting is given, since this method can't give one for spins on heavier atoms or on separate anions. The calculation is scalar-relativistic, with no spin–orbit coupling, and so has no g shift and no orbital term. It has no vibrations either. Nuclear spins, moments and abundances are from EasySpin's table, after Stone (IAEA INDC(NDS)-0658 and 0650). For Zn the quadrupole moment is from Stone's later table (INDC(NDS)-0833).", "lab_check": "For nuclei other than transition-metal guests' own, the method passed its check against 73 measured couplings of 45 centres: HSE06's median error in a coupling's size was 7%, with 65 within 30%. DD-PBE0's was 7%, r²SCAN's 10% and PBEsol's 19%. HSE06's median error in 16 measured quadrupole couplings' sizes was 8%, and 58 of 71 centres had the point group of their source's model. Signs weren't checked, and many of the measured values were read from abstracts or from others' tables. Another 8 measured centres have no finished calculation.", "known_error": "In tests in HSE06 on a few centres, the largest coupling of the atom with the most spin changed by up to 7% in a cell twice as large (5 centres, in SiC, AlN, Si₃N₄ and HfO₂), by up to 3% with a higher cutoff and finer grids (9 centres), and by under 1% when relaxed further (10). In the first two of those tests, weaker couplings changed by up to 11% and 6%. All of those were at the Γ point. For five more centres in smaller cells of InGaZnO₄, In₂O₃ and ZnO, three of them at a mean-value point, the higher cutoff and finer grids changed none by over 4%. In narrower gaps the spin reaches further, and the errors are larger: for Se⁺ in Si, in PBEsol, 512 sites on a mesh changed the nearest Si's coupling by about 20%, and a weaker one by over a factor of two. Each PAW file was tested on a few small radicals or free ions, against all-electron X2C in PySCF in the same functional, with the coupling's operator by our own code. Each isotope below has VASP's error in a for the worst test with s-like spin, and for the worst with pure p or d spin, whose a comes from polarisation alone, where there was such a test. Those errors are percentages of the all-electron HSE06 value, and a positive one lies on the side away from zero. With p or d spin, much of r²SCAN's and PBEsol's difference from HSE06 in a is this error in the core's treatment, so b and the atoms' spins compare the functionals more fairly. The field gradients weren't tested in that way. Quadrupole couplings of B, Zn, Ga, Ge and In may be somewhat off. Searching 61 defects again, with three times the random moves, found a lower state at 7 of their 183 stable charges (4%).", "definitions": "Couplings are for H = S·A·I, with the state's whole spin S, and include the sign of the isotope's magnetic moment. The isotropic part a is the contact term. The axial part b is half of the dipolar principal value of largest size, so an axial tensor has a + 2b along its axis and a − b across it. At g = 2, 28.0 MHz splits a line by 1 mT. Vzz is the electric field gradient's principal value of largest size, and η is |Vxx − Vyy|/|Vzz|. In the methods other than HSE06, b and Vzz are from the principal values whose axes lie nearest to HSE06's. An atom's spin is the net spin, in electrons, of all the space that is nearer to it than to any other atom, so a vacancy's is shared among its neighbours. The parts by angular momentum are those within its PAW sphere, which misses much of a diffuse orbital and can take in some of a neighbour's. Places are in Å from the defect's middle. They and the axes are in the Cartesian frame of the primitive cell below. A small v is a vacancy.", "notes": ["The quadrupole coupling of Al may be somewhat too small, through its PAW file."], "structure_in_HSE06": {"in_words": "One H lies between the sites, with 1 O at 0.99 Å. One Zn lies between the sites, with 6 O at 1.86 to 2.38 Å and 1 H at 2.28 Å. A 6-fold site of Al is empty, 1.45 Å from the H and 1.24 Å from the Zn. Those two atoms are 2.28 Å apart.", "atoms_as_element_x_y_z_spin": ["H 0.81 -0.39 0.79 0.00", "Zn -0.42 0.21 -1.02 0.00", "O 1.10 0.14 1.58 0.01", "O 0.45 -1.41 -0.56 0.01", "O -2.24 0.28 -0.60 0.02", "O 0.61 1.72 -0.62 0.01", "O -1.22 1.50 1.71 0.80", "O -1.15 -1.22 1.74 0.76", "Al 2.06 -1.26 2.48 0.00", "O -1.12 1.62 -2.73 0.00", "Al 2.01 1.61 0.67 0.00", "O -1.27 -1.16 -2.72 0.00", "O 1.22 0.09 -2.73 0.00", "O 2.70 0.30 -0.60 0.00", "O 1.27 -2.68 1.57 0.00", "Al -0.38 0.17 2.95 -0.01", "Al -0.36 -2.64 0.68 0.00"]}, "spin_on_all_atoms_by_element": {"HSE06": {"Al": -0.04, "H": 0.0, "O": 2.04, "Zn": 0.0}, "DD-PBE0": {"Al": -0.04, "H": 0.0, "O": 2.04, "Zn": 0.0}, "r²SCAN": {"Al": -0.04, "H": 0.0, "O": 2.04, "Zn": 0.0}, "PBEsol": {"Al": -0.02, "H": 0.0, "O": 2.01, "Zn": 0.0}}, "isotopes": {"¹H": {"I": "1/2", "γ/2π_MHz/T": 42.577, "natural_abundance_percent": 99.9885, "tests_on_radicals": {"with s-like spin": {"all_electron_a_in_HSE06_MHz": 1440, "VASP's_error_percent": {"HSE06": 0, "r²SCAN": 1, "PBEsol": 0}}}}, "⁶⁷Zn": {"I": "5/2", "γ/2π_MHz/T": 2.669, "Q_barn": 0.122, "natural_abundance_percent": 4.1, "tests_on_radicals": {"with s-like spin": {"all_electron_a_in_HSE06_MHz": 577, "VASP's_error_percent": {"HSE06": -2, "r²SCAN": -1, "PBEsol": 0}}, "VASP's_error_in_b_in_HSE06_percent": 3}}, "¹⁷O": {"I": "5/2", "γ/2π_MHz/T": -5.774, "Q_barn": -0.0256, "natural_abundance_percent": 0.038, "tests_on_radicals": {"with s-like spin": {"all_electron_a_in_HSE06_MHz": -275, "VASP's_error_percent": {"HSE06": 3, "r²SCAN": 15, "PBEsol": 6}}, "with pure p spin": {"all_electron_a_in_HSE06_MHz": -58.8, "VASP's_error_percent": {"HSE06": 5, "r²SCAN": 69, "PBEsol": 19}}, "VASP's_error_in_b_in_HSE06_percent": 2}}, "²⁷Al": {"I": "5/2", "γ/2π_MHz/T": 11.103, "Q_barn": 0.1466, "natural_abundance_percent": 100.0, "tests_on_radicals": {"with s-like spin": {"all_electron_a_in_HSE06_MHz": 640, "VASP's_error_percent": {"HSE06": -1, "r²SCAN": -5, "PBEsol": 0}}, "with pure p spin": {"all_electron_a_in_HSE06_MHz": -118, "VASP's_error_percent": {"HSE06": 4, "r²SCAN": 11, "PBEsol": -4}}, "VASP's_error_in_b_in_HSE06_percent": 0}}}, "about_the_shells": "No symmetry was imposed on the runs. The approximate point group has those of the crystal's operations that keep the nearby atoms within 0.07 Å (0.2 Å in a flexible network, if its bonds match), and the main spins and their couplings within 15%, in HSE06 or on a mesh if one was run. Spins and tensors are averaged over it, since the supercell and its k-point often have less symmetry than the defect. Where they split like nuclei by more than that, the group found is too low. A shell is the nuclei of one element that lie about as far from the defect's middle and whose principal values match within about 5% of the largest, by symmetry or by chance. Its values are their mean, and its place, neighbours and axis are those of one of them. Only the defect's own atoms, those with the most spin and the most strongly coupled are given, and none that lies nearly as close to the defect's image in the next cell. The values are for one frozen structure, whose spin can be gathered on fewer atoms than ESR finds. A real centre that hops or tunnels between like distortions shows their average, and one on another of the host's sites may differ.", "approximate_point_group": "C1", "shells": [{"nucleus": "¹H", "count": 1, "role": "the defect's own", "place_Å": "0.81 -0.39 0.79", "from_the_nearest_atom_with_the_most_spin_Å": 2.93, "neighbours": "1 O at 0.99 Å", "spin_on_each_atom": {"HSE06": 0.001, "DD-PBE0": 0.001, "r²SCAN": 0.001, "PBEsol": 0.001}, "isotropic_a_MHz": {"HSE06": -0.3, "DD-PBE0": -0.28, "r²SCAN": -0.39, "PBEsol": -0.4}, "axial_b_MHz": {"HSE06": 2.25, "DD-PBE0": 2.38, "r²SCAN": 1.98, "PBEsol": 1.64}, "principal_values_in_HSE06_MHz": [4.2, -3.6, -1.51], "axis_of_b_in_HSE06": "0.92 -0.01 -0.39"}, {"nucleus": "⁶⁷Zn", "count": 1, "role": "the defect's own", "place_Å": "-0.42 0.21 -1.02", "from_the_nearest_atom_with_the_most_spin_Å": 3.12, "neighbours": "3 O at 1.86 to 1.89 Å", "spin_on_each_atom": {"HSE06": -0.001, "DD-PBE0": -0.001, "r²SCAN": 0.001, "PBEsol": 0.004}, "spin_in_its_sphere_in_HSE06": {"p": -0.001, "d": 0.001}, "isotropic_a_MHz": {"HSE06": -0.12, "DD-PBE0": -0.3, "r²SCAN": 0.23, "PBEsol": 0.23}, "axial_b_MHz": {"HSE06": 0.1, "DD-PBE0": 0.1, "r²SCAN": 0.06, "PBEsol": -0.14}, "principal_values_in_HSE06_MHz": [-0.25, -0.18, 0.07], "axis_of_b_in_HSE06": "-0.17 -0.05 0.98", "quadrupole_coupling_eQVzz/h_MHz": {"HSE06": 37.5, "DD-PBE0": 37.7, "r²SCAN": 37.3, "PBEsol": 36.5}, "η_in_HSE06": 0.18}, {"nucleus": "¹⁷O", "count": 1, "role": "the one with the most spin in HSE06", "place_Å": "-1.22 1.50 1.71", "neighbours": "3 Al at 1.91 to 2.00 Å", "spin_on_each_atom": {"HSE06": 0.804, "DD-PBE0": 0.844, "r²SCAN": 0.719, "PBEsol": 0.602}, "spin_in_its_sphere_in_HSE06": {"s": 0.013, "p": 0.657}, "isotropic_a_MHz": {"HSE06": -27.5, "DD-PBE0": -31.0, "r²SCAN": -47.3, "PBEsol": -13.8}, "core's_part_of_a_in_HSE06_MHz": 52.3, "axial_b_MHz": {"HSE06": -60.8, "DD-PBE0": -63.6, "r²SCAN": -54.3, "PBEsol": -42.6}, "principal_values_in_HSE06_MHz": [-149, 34.9, 31.6], "axis_of_b_in_HSE06": "-0.56 0.21 0.80", "quadrupole_coupling_eQVzz/h_MHz": {"HSE06": -12.7, "DD-PBE0": -13.5, "r²SCAN": -10.9, "PBEsol": -7.73}, "η_in_HSE06": 0.14}, {"nucleus": "¹⁷O", "count": 1, "place_Å": "-1.15 -1.22 1.74", "from_the_nearest_atom_with_the_most_spin_Å": 2.72, "neighbours": "3 Al at 1.88 to 2.00 Å", "spin_on_each_atom": {"HSE06": 0.763, "DD-PBE0": 0.806, "r²SCAN": 0.682, "PBEsol": 0.572}, "spin_in_its_sphere_in_HSE06": {"s": 0.012, "p": 0.626}, "isotropic_a_MHz": {"HSE06": -26.0, "DD-PBE0": -29.4, "r²SCAN": -44.7, "PBEsol": -13.1}, "core's_part_of_a_in_HSE06_MHz": 49.9, "axial_b_MHz": {"HSE06": -59.2, "DD-PBE0": -62.2, "r²SCAN": -53.4, "PBEsol": -43.6}, "principal_values_in_HSE06_MHz": [-144, 33.5, 32.9], "axis_of_b_in_HSE06": "0.06 -0.60 0.80", "quadrupole_coupling_eQVzz/h_MHz": {"HSE06": -12.2, "DD-PBE0": -13.1, "r²SCAN": -10.6, "PBEsol": -7.91}, "η_in_HSE06": 0.19}, {"nucleus": "¹⁷O", "count": 1, "place_Å": "-2.01 -2.43 3.67", "from_the_nearest_atom_with_the_most_spin_Å": 4.46, "neighbours": "4 Al at 1.88 to 2.03 Å", "spin_on_each_atom": {"HSE06": 0.167, "DD-PBE0": 0.143, "r²SCAN": 0.186, "PBEsol": 0.192}, "spin_in_its_sphere_in_HSE06": {"s": 0.004, "p": 0.148}, "isotropic_a_MHz": {"HSE06": -12.5, "DD-PBE0": -13.2, "r²SCAN": -15.9, "PBEsol": -7.84}, "core's_part_of_a_in_HSE06_MHz": 12.1, "axial_b_MHz": {"HSE06": -14.4, "DD-PBE0": -12.6, "r²SCAN": -15.7, "PBEsol": -15.5}, "principal_values_in_HSE06_MHz": [-41.4, 2.01, 1.81], "axis_of_b_in_HSE06": "-0.44 -0.46 0.77", "quadrupole_coupling_eQVzz/h_MHz": {"HSE06": -1.24, "DD-PBE0": -1.02, "r²SCAN": -1.46, "PBEsol": -1.49}, "η_in_HSE06": 0.82}, {"nucleus": "¹⁷O", "count": 1, "place_Å": "-1.84 2.90 3.68", "from_the_nearest_atom_with_the_most_spin_Å": 2.49, "neighbours": "4 Al at 1.87 to 2.02 Å", "spin_on_each_atom": {"HSE06": 0.123, "DD-PBE0": 0.103, "r²SCAN": 0.146, "PBEsol": 0.16}, "spin_in_its_sphere_in_HSE06": {"s": 0.003, "p": 0.11}, "isotropic_a_MHz": {"HSE06": -9.05, "DD-PBE0": -9.48, "r²SCAN": -11.9, "PBEsol": -5.75}, "core's_part_of_a_in_HSE06_MHz": 8.98, "axial_b_MHz": {"HSE06": -10.9, "DD-PBE0": -9.31, "r²SCAN": -12.5, "PBEsol": -13.0}, "principal_values_in_HSE06_MHz": [-30.8, 1.85, 1.82], "axis_of_b_in_HSE06": "-0.17 0.61 0.77", "quadrupole_coupling_eQVzz/h_MHz": {"HSE06": -0.96, "DD-PBE0": -0.99, "r²SCAN": -1.06, "PBEsol": -1.19}, "η_in_HSE06": 0.81}, {"nucleus": "²⁷Al", "count": 1, "place_Å": "-2.90 -1.19 2.43", "from_the_nearest_atom_with_the_most_spin_Å": 3.25, "neighbours": "6 O at 1.82 to 2.00 Å", "spin_on_each_atom": {"HSE06": -0.009, "DD-PBE0": -0.009, "r²SCAN": -0.008, "PBEsol": -0.005}, "spin_in_its_sphere_in_HSE06": {"s": -0.003, "p": -0.005, "d": -0.002}, "isotropic_a_MHz": {"HSE06": -12.9, "DD-PBE0": -13.2, "r²SCAN": -11.5, "PBEsol": -9.66}, "axial_b_MHz": {"HSE06": 0.58, "DD-PBE0": 0.63, "r²SCAN": 0.44, "PBEsol": 0.32}, "principal_values_in_HSE06_MHz": [-13.8, -13.2, -11.7], "axis_of_b_in_HSE06": "0.85 0.33 -0.41", "quadrupole_coupling_eQVzz/h_MHz": {"HSE06": -2.55, "DD-PBE0": -2.67, "r²SCAN": -2.35, "PBEsol": -2.47}, "η_in_HSE06": 0.35}, {"nucleus": "²⁷Al", "count": 1, "place_Å": "-0.38 0.17 2.95", "from_the_nearest_atom_with_the_most_spin_Å": 2.0, "neighbours": "6 O at 1.83 to 2.02 Å", "spin_on_each_atom": {"HSE06": -0.01, "DD-PBE0": -0.011, "r²SCAN": -0.011, "PBEsol": -0.008}, "spin_in_its_sphere_in_HSE06": {"s": -0.003, "p": -0.006, "d": -0.003}, "isotropic_a_MHz": {"HSE06": -12.6, "DD-PBE0": -12.9, "r²SCAN": -12.0, "PBEsol": -11.1}, "axial_b_MHz": {"HSE06": -0.48, "DD-PBE0": -0.51, "r²SCAN": -0.39, "PBEsol": -0.32}, "principal_values_in_HSE06_MHz": [-13.5, -12.2, -11.9], "axis_of_b_in_HSE06": "0.79 -0.03 -0.61", "quadrupole_coupling_eQVzz/h_MHz": {"HSE06": 5.8, "DD-PBE0": 5.95, "r²SCAN": 5.35, "PBEsol": 5.3}, "η_in_HSE06": 0.21}], "agreement_between_methods": {"about": "Each is against HSE06. The overlap is 1 − Σ|s − s′|/Σ(|s| + |s′|) over all atoms, and is 1 where their spins are the same. The counts and the mean are over the shells above that have a principal value of 5 MHz or more in HSE06, and the mean is of the changes' sizes, in the principal value whose axis lies nearest to that of HSE06's largest.", "DD-PBE0": {"overlap_of_the_atoms'_spins": 0.96, "shells_with_the_same_sign_of_a": "6 of 6", "same_strongest_shell": true, "mean_change_in_the_largest_principal_value_percent": 6}, "r²SCAN": {"overlap_of_the_atoms'_spins": 0.92, "shells_with_the_same_sign_of_a": "6 of 6", "same_strongest_shell": true, "mean_change_in_the_largest_principal_value_percent": 10}, "PBEsol": {"overlap_of_the_atoms'_spins": 0.81, "shells_with_the_same_sign_of_a": "6 of 6", "same_strongest_shell": false, "mean_change_in_the_largest_principal_value_percent": 19}}, "host_crystal": {"space_group": "R-3c", "primitive_cell_Å": ["-4.7596 0.0000 0.0000", "2.3798 -4.1219 0.0000", "-2.3798 1.3740 4.3321"], "supercell_matrix": [[-2, -3, -1], [0, 2, -1], [3, 0, -1]], "nearest_image_Å": 12.7}, "run_times": ["a rough start in PBEsol or PBEsol+U, an HSE06 relaxation, and the couplings in HSE06 and then in the three other methods, in VASP (191 atoms): 4,964 s on 16 vCPUs (Intel Xeon)."]}